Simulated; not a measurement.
{"series": "an impurity on one Hf site of amorphous HfO₂ (at atom Hf169) in a stack of amorphous HfO₂ on amorphous InGa₃Zn₂O₈, by its element", "what_changes": "its element", "about": "These values are gathered from the members' own records, and the series may have further members that aren't given here. A pair of members is compared in the methods that have both. The methods disagree on it if two put it in opposite orders, each by more than any stated margin, and it's otherwise too close to tell if one is within that margin. Signs are counted likewise. A percentage is null where the mean size is within the margin. Agreement between methods doesn't show that they're right.", "quantities": [{"quantity": "the level +1/0, in eV over the valence edge of amorphous InGa₃Zn₂O₈", "methods_and_checks": ["Plane-wave PAW DFT, with waves that fade out about a cutoff of 510 eV and end at 561, the one k-point (¼, ¼, ¼) and 0.01 eV of Gaussian smearing. The meta-GGA r²SCAN and the screened hybrid HSE06 each relaxed all the atoms, at a fixed lattice. Each cell is a periodic stack of 200 to 350 atoms or so, and a charge's images are corrected for in a model of layered dielectrics. Each charge has the lowest form that a search found near that site with the charge kept at the defect. Where a level lies outside the stack's gap, one of its charges is only metastable, and may lie several eV over a form that gives its carrier to the bands. A layer's band edges are calculated apart, in the same functional on a k-mesh, and lined up by the potential at its inner atoms. They are the bulk material's, and lack a thin layer's confinement, though a monolayer's are those of the lone sheet. A crystal's have r²SCAN's shift from spin–orbit coupling, which nothing else has, and a glass's lie in the tails of its bands. Against 10 measured levels of dangling bonds at Si and SiC under SiO₂, HSE06 was 0.58 eV off on average (28% of the gap). That failed our check, as it did no better between like cases than predicting no change. On Si its +1/0 levels were on average 0.31 eV too low (28%), and its 0/−1 levels 0.13 eV too high (12%). On SiC those of a C adatom over a second-layer C, which may not be the measured centre, were 2.01 eV too high (62%). Against 46 measured levels of main-group defects in bulk crystals, placed in the middle of such stacks' channels, HSE06 gave a value for 43, and was 0.13 eV off on average (7% of the gap). That missed our marks, but beat predicting no change between like cases. Against 24 measured levels of transition metals placed likewise, HSE06 was 0.18 eV off on average (13% of the gap). That passed our check. Against 9 measured levels in insulators, which are less surely assigned, HSE06 gave a value for 7, and was 0.54 eV off on average (8% of the insulator's calculated gap), mostly too low. That missed our marks, but beat predicting no change between like cases. Against 36 measured valence offsets at insulators, HSE06 was 0.73 eV off on average (36% of their size), mostly too low. That missed our marks, but beat predicting no change between like cases. HSE06's isotropic hyperfine couplings were a median of 22% from 9 measured ones. That missed our marks, but beat predicting no change between like cases."], "members": [{"member": "Al in place of Hf, 0.7 Å into the amorphous HfO₂ from interface 2, amorphous InGa₃Zn₂O₈ over amorphous HfO₂ (at Hf169, which was bonded to six O)", "note": "In HSE06 these two charges are never the lowest together. In HSE06's charge +1 the stack has rebonded well beyond the defect, and an atom over 5 Å away has moved by over 1 Å. Its energy and levels include that rearrangement. In HSE06's charge +1 the stack's own anions have bonded to each other (O98–O186), which takes two holes. A level that makes such a bond may be the stack's own, and the search reaches it beside only some defects.", "HSE06": 1.75, "HISS": 2.27, "TASK": 0.53, "r²SCAN": 0.62}, {"member": "C in place of Hf, 1.1 Å into the amorphous HfO₂ from interface 2, amorphous InGa₃Zn₂O₈ over amorphous HfO₂ (at Hf169, which was bonded to six O)", "note": "In HSE06 these two charges are never the lowest together. In HSE06 these atoms have left their sites in the clean stack, by up to 1.7 Å: in charge 0, O186. The energies and levels of such a charge include that rearrangement. In HSE06's charge +2, +1 and 0 the stack has rebonded well beyond the defect, and an atom over 5 Å away has moved by over 1 Å. Its energy and levels include that rearrangement. In HSE06's charge +2 the stack's own anions have bonded to each other (O186–O230), which takes two holes. A level that makes such a bond may be the stack's own, and the search reaches it beside only some defects. In HSE06's charge 0 the atoms that have moved or rebonded reach nearly or right across the cell, so that form may need its own periodic images. ", "HSE06": -0.08, "HISS": 0.26, "TASK": -0.99, "r²SCAN": -0.9}, {"member": "La in place of Hf, 0.7 Å into the amorphous HfO₂ from interface 2, amorphous InGa₃Zn₂O₈ over amorphous HfO₂ (at Hf169, which was bonded to six O)", "note": "In HSE06 these two charges are never the lowest together. In HSE06 these atoms have left their sites in the clean stack, by up to 1.9 Å: in charge +1, O230. The energies and levels of such a charge include that rearrangement. In HSE06's charge +1 the stack's own anions have bonded to each other (O186–O230), which takes two holes. A level that makes such a bond may be the stack's own, and the search reaches it beside only some defects.", "HSE06": 1.75, "HISS": 2.33, "TASK": 0.63, "r²SCAN": 0.64}, {"member": "Mg in place of Hf, 0.6 Å into the amorphous HfO₂ from interface 2, amorphous InGa₃Zn₂O₈ over amorphous HfO₂ (at Hf169, which was bonded to six O)", "note": "In HSE06 these atoms have left their sites in the clean stack, by up to 2.2 Å: in charge +1 and 0, O186. The energies and levels of such a charge include that rearrangement. In HSE06's charge +1 the stack has rebonded well beyond the defect, and an atom over 5 Å away has moved by over 1 Å. Its energy and levels include that rearrangement. In HSE06's charge +1 and 0 the stack's own anions have bonded to each other (O134–O186), which takes two holes. A level that makes such a bond may be the stack's own, and the search reaches it beside only some defects. In a cell of twice the area, charge +1 and 0 relaxed to other bonds, which is part of its change there.", "HSE06": 0.74, "HISS": 1.25, "TASK": -0.03, "r²SCAN": -0.09}, {"member": "Nb in place of Hf, 0.5 Å into the amorphous HfO₂ from interface 2, amorphous InGa₃Zn₂O₈ over amorphous HfO₂ (at Hf169, which was bonded to six O)", "HSE06": 3.61, "HISS": 3.97, "TASK": 3.13}, {"member": "Sc in place of Hf, 0.6 Å into the amorphous HfO₂ from interface 2, amorphous InGa₃Zn₂O₈ over amorphous HfO₂ (at Hf169, which was bonded to six O)", "note": "In HSE06 these two charges are never the lowest together. In HSE06's charge +1 the stack's own anions have bonded to each other (O98–O133), which takes two holes. A level that makes such a bond may be the stack's own, and the search reaches it beside only some defects.", "HSE06": 0.98, "HISS": 1.62, "TASK": -0.45, "r²SCAN": -0.3}, {"member": "Ti in place of Hf, 0.6 Å into the amorphous HfO₂ from interface 2, amorphous InGa₃Zn₂O₈ over amorphous HfO₂ (at Hf169, which was bonded to six O)", "note": "In HSE06 these two charges are never the lowest together. In HSE06 these atoms have left their sites in the clean stack, by up to 2.4 Å: in charge +3, +2 and +1, Zn53 and O230. The energies and levels of such a charge include that rearrangement. In HSE06's charge +3, +2 and +1 the stack has rebonded well beyond the defect, and an atom over 5 Å away has moved by over 1 Å. Its energy and levels include that rearrangement. In HSE06's charge +3 and +2 the stack's own anions have bonded to each other (O98–O186), which takes two holes. A level that makes such a bond may be the stack's own, and the search reaches it beside only some defects. In HSE06's charge +3, +2 and +1 the atoms that have moved or rebonded reach nearly or right across the cell, so that form may need its own periodic images. ", "HSE06": -0.12, "HISS": 0.78, "TASK": -1.82}, {"member": "W in place of Hf, 0.6 Å into the amorphous HfO₂ from interface 2, amorphous InGa₃Zn₂O₈ over amorphous HfO₂ (at Hf169, which was bonded to six O)", "HSE06": 3.5, "HISS": 3.91, "TASK": 2.85}, {"member": "Y in place of Hf, 0.6 Å into the amorphous HfO₂ from interface 2, amorphous InGa₃Zn₂O₈ over amorphous HfO₂ (at Hf169, which was bonded to six O)", "note": "In HSE06 these two charges are never the lowest together. In HSE06's charge +1 the stack's own anions have bonded to each other (O186–O230), which takes two holes. A level that makes such a bond may be the stack's own, and the search reaches it beside only some defects.", "HSE06": 1.8, "HISS": 2.43, "TASK": 0.69, "r²SCAN": 0.61}], "agreement": {"margin": 0.05, "HISS against HSE06": {"on_each_member's_sign": {"agree": 7, "disagree": 2}, "on_each_pair's_order": {"agree": 32, "disagree": 0, "too_close_to_tell": 4}, "mean_difference": 0.543, "mean_absolute_difference_as_percent_of_the_mean_size": 34.1, "mean_absolute_difference_in_changes_between_members_as_percent_of_their_mean_size": 12.6}, "TASK against HSE06": {"on_each_member's_sign": {"agree": 7, "disagree": 1, "too_close_to_tell": 1}, "on_each_pair's_order": {"agree": 31, "disagree": 1, "too_close_to_tell": 4}, "mean_difference": -1.04, "mean_absolute_difference_as_percent_of_the_mean_size": 65.5, "mean_absolute_difference_in_changes_between_members_as_percent_of_their_mean_size": 29.2}, "r²SCAN against HSE06": {"on_each_member's_sign": {"agree": 4, "disagree": 2}, "on_each_pair's_order": {"agree": 11, "disagree": 1, "too_close_to_tell": 3}, "mean_difference": -1.06, "mean_absolute_difference_as_percent_of_the_mean_size": 89.6, "mean_absolute_difference_in_changes_between_members_as_percent_of_their_mean_size": 25.8}}}, {"quantity": "the level +1/−1, in eV over the valence edge of amorphous InGa₃Zn₂O₈", "methods_and_checks": ["Plane-wave PAW DFT, with waves that fade out about a cutoff of 510 eV and end at 561, the one k-point (¼, ¼, ¼) and 0.01 eV of Gaussian smearing. The meta-GGA r²SCAN and the screened hybrid HSE06 each relaxed all the atoms, at a fixed lattice. Each cell is a periodic stack of 200 to 350 atoms or so, and a charge's images are corrected for in a model of layered dielectrics. Each charge has the lowest form that a search found near that site with the charge kept at the defect. Where a level lies outside the stack's gap, one of its charges is only metastable, and may lie several eV over a form that gives its carrier to the bands. A layer's band edges are calculated apart, in the same functional on a k-mesh, and lined up by the potential at its inner atoms. They are the bulk material's, and lack a thin layer's confinement, though a monolayer's are those of the lone sheet. A crystal's have r²SCAN's shift from spin–orbit coupling, which nothing else has, and a glass's lie in the tails of its bands. Against 10 measured levels of dangling bonds at Si and SiC under SiO₂, HSE06 was 0.58 eV off on average (28% of the gap). That failed our check, as it did no better between like cases than predicting no change. On Si its +1/0 levels were on average 0.31 eV too low (28%), and its 0/−1 levels 0.13 eV too high (12%). On SiC those of a C adatom over a second-layer C, which may not be the measured centre, were 2.01 eV too high (62%). Against 46 measured levels of main-group defects in bulk crystals, placed in the middle of such stacks' channels, HSE06 gave a value for 43, and was 0.13 eV off on average (7% of the gap). That missed our marks, but beat predicting no change between like cases. Against 24 measured levels of transition metals placed likewise, HSE06 was 0.18 eV off on average (13% of the gap). That passed our check. Against 9 measured levels in insulators, which are less surely assigned, HSE06 gave a value for 7, and was 0.54 eV off on average (8% of the insulator's calculated gap), mostly too low. That missed our marks, but beat predicting no change between like cases. Against 36 measured valence offsets at insulators, HSE06 was 0.73 eV off on average (36% of their size), mostly too low. That missed our marks, but beat predicting no change between like cases. HSE06's isotropic hyperfine couplings were a median of 22% from 9 measured ones. That missed our marks, but beat predicting no change between like cases."], "members": [{"member": "Al in place of Hf, 0.7 Å into the amorphous HfO₂ from interface 2, amorphous InGa₃Zn₂O₈ over amorphous HfO₂ (at Hf169, which was bonded to six O)", "note": "In HSE06's charge +1 the stack has rebonded well beyond the defect, and an atom over 5 Å away has moved by over 1 Å. Its energy and levels include that rearrangement. In HSE06's charge +1 the stack's own anions have bonded to each other (O98–O186), which takes two holes. A level that makes such a bond may be the stack's own, and the search reaches it beside only some defects.", "HSE06": 1.27, "HISS": 1.8, "TASK": 0.23, "r²SCAN": 0.31}, {"member": "La in place of Hf, 0.7 Å into the amorphous HfO₂ from interface 2, amorphous InGa₃Zn₂O₈ over amorphous HfO₂ (at Hf169, which was bonded to six O)", "note": "In HSE06 these atoms have left their sites in the clean stack, by up to 1.9 Å: in charge +1, O230. The energies and levels of such a charge include that rearrangement. In HSE06's charge +1 the stack's own anions have bonded to each other (O186–O230), which takes two holes. A level that makes such a bond may be the stack's own, and the search reaches it beside only some defects.", "HSE06": 1.43, "HISS": 1.93, "TASK": 0.51, "r²SCAN": 0.52}, {"member": "Sc in place of Hf, 0.6 Å into the amorphous HfO₂ from interface 2, amorphous InGa₃Zn₂O₈ over amorphous HfO₂ (at Hf169, which was bonded to six O)", "note": "In HSE06's charge +1 the stack's own anions have bonded to each other (O98–O133), which takes two holes. A level that makes such a bond may be the stack's own, and the search reaches it beside only some defects.", "HSE06": 0.95, "HISS": 1.47, "TASK": -0.16, "r²SCAN": -0.04}, {"member": "Y in place of Hf, 0.6 Å into the amorphous HfO₂ from interface 2, amorphous InGa₃Zn₂O₈ over amorphous HfO₂ (at Hf169, which was bonded to six O)", "note": "In HSE06's charge +1 the stack's own anions have bonded to each other (O186–O230), which takes two holes. A level that makes such a bond may be the stack's own, and the search reaches it beside only some defects.", "HSE06": 1.45, "HISS": 1.97, "TASK": 0.47, "r²SCAN": 0.49}], "agreement": {"margin": 0.05, "HISS against HSE06": {"on_each_member's_sign": {"agree": 4, "disagree": 0}, "on_each_pair's_order": {"agree": 5, "disagree": 0, "too_close_to_tell": 1}, "mean_difference": 0.518, "mean_absolute_difference_as_percent_of_the_mean_size": 40.6, "mean_absolute_difference_in_changes_between_members_as_percent_of_their_mean_size": 5.4}, "TASK against HSE06": {"on_each_member's_sign": {"agree": 3, "disagree": 1}, "on_each_pair's_order": {"agree": 5, "disagree": 0, "too_close_to_tell": 1}, "mean_difference": -1.01, "mean_absolute_difference_as_percent_of_the_mean_size": 79.4, "mean_absolute_difference_in_changes_between_members_as_percent_of_their_mean_size": 38.0}, "r²SCAN against HSE06": {"on_each_member's_sign": {"agree": 3, "disagree": 0, "too_close_to_tell": 1}, "on_each_pair's_order": {"agree": 5, "disagree": 0, "too_close_to_tell": 1}, "mean_difference": -0.955, "mean_absolute_difference_as_percent_of_the_mean_size": 74.9, "mean_absolute_difference_in_changes_between_members_as_percent_of_their_mean_size": 14.5}}}, {"quantity": "the level 0/−1, in eV over the valence edge of amorphous InGa₃Zn₂O₈", "methods_and_checks": ["Plane-wave PAW DFT, with waves that fade out about a cutoff of 510 eV and end at 561, the one k-point (¼, ¼, ¼) and 0.01 eV of Gaussian smearing. The meta-GGA r²SCAN and the screened hybrid HSE06 each relaxed all the atoms, at a fixed lattice. Each cell is a periodic stack of 200 to 350 atoms or so, and a charge's images are corrected for in a model of layered dielectrics. Each charge has the lowest form that a search found near that site with the charge kept at the defect. Where a level lies outside the stack's gap, one of its charges is only metastable, and may lie several eV over a form that gives its carrier to the bands. A layer's band edges are calculated apart, in the same functional on a k-mesh, and lined up by the potential at its inner atoms. They are the bulk material's, and lack a thin layer's confinement, though a monolayer's are those of the lone sheet. A crystal's have r²SCAN's shift from spin–orbit coupling, which nothing else has, and a glass's lie in the tails of its bands. Against 10 measured levels of dangling bonds at Si and SiC under SiO₂, HSE06 was 0.58 eV off on average (28% of the gap). That failed our check, as it did no better between like cases than predicting no change. On Si its +1/0 levels were on average 0.31 eV too low (28%), and its 0/−1 levels 0.13 eV too high (12%). On SiC those of a C adatom over a second-layer C, which may not be the measured centre, were 2.01 eV too high (62%). Against 46 measured levels of main-group defects in bulk crystals, placed in the middle of such stacks' channels, HSE06 gave a value for 43, and was 0.13 eV off on average (7% of the gap). That missed our marks, but beat predicting no change between like cases. Against 24 measured levels of transition metals placed likewise, HSE06 was 0.18 eV off on average (13% of the gap). That passed our check. Against 9 measured levels in insulators, which are less surely assigned, HSE06 gave a value for 7, and was 0.54 eV off on average (8% of the insulator's calculated gap), mostly too low. That missed our marks, but beat predicting no change between like cases. Against 36 measured valence offsets at insulators, HSE06 was 0.73 eV off on average (36% of their size), mostly too low. That missed our marks, but beat predicting no change between like cases. HSE06's isotropic hyperfine couplings were a median of 22% from 9 measured ones. That missed our marks, but beat predicting no change between like cases."], "members": [{"member": "Al in place of Hf, 0.7 Å into the amorphous HfO₂ from interface 2, amorphous InGa₃Zn₂O₈ over amorphous HfO₂ (at Hf169, which was bonded to six O)", "note": "In HSE06 these two charges are never the lowest together. In HSE06's charge +1 the stack has rebonded well beyond the defect, and an atom over 5 Å away has moved by over 1 Å. Its energy and levels include that rearrangement. In HSE06's charge +1 the stack's own anions have bonded to each other (O98–O186), which takes two holes. A level that makes such a bond may be the stack's own, and the search reaches it beside only some defects.", "HSE06": 0.79, "HISS": 1.32, "TASK": -0.07, "r²SCAN": -0.01}, {"member": "La in place of Hf, 0.7 Å into the amorphous HfO₂ from interface 2, amorphous InGa₃Zn₂O₈ over amorphous HfO₂ (at Hf169, which was bonded to six O)", "note": "In HSE06 these two charges are never the lowest together. In HSE06 these atoms have left their sites in the clean stack, by up to 1.9 Å: in charge +1, O230. The energies and levels of such a charge include that rearrangement. In HSE06's charge +1 the stack's own anions have bonded to each other (O186–O230), which takes two holes. A level that makes such a bond may be the stack's own, and the search reaches it beside only some defects.", "HSE06": 1.12, "HISS": 1.54, "TASK": 0.4, "r²SCAN": 0.39}, {"member": "Mg in place of Hf, 0.6 Å into the amorphous HfO₂ from interface 2, amorphous InGa₃Zn₂O₈ over amorphous HfO₂ (at Hf169, which was bonded to six O)", "note": "In HSE06 these two charges are never the lowest together. In HSE06 these atoms have left their sites in the clean stack, by up to 2.2 Å: in charge +1 and 0, O186. The energies and levels of such a charge include that rearrangement. In HSE06's charge +1 the stack has rebonded well beyond the defect, and an atom over 5 Å away has moved by over 1 Å. Its energy and levels include that rearrangement. In HSE06's charge +1 and 0 the stack's own anions have bonded to each other (O134–O186), which takes two holes. A level that makes such a bond may be the stack's own, and the search reaches it beside only some defects. In a cell of twice the area, charge +1 and 0 relaxed to other bonds, which is part of its change there.", "HSE06": 1.64, "HISS": 2.4, "TASK": 0.14, "r²SCAN": 0.32}, {"member": "Sc in place of Hf, 0.6 Å into the amorphous HfO₂ from interface 2, amorphous InGa₃Zn₂O₈ over amorphous HfO₂ (at Hf169, which was bonded to six O)", "note": "In HSE06 these two charges are never the lowest together. In HSE06's charge +1 the stack's own anions have bonded to each other (O98–O133), which takes two holes. A level that makes such a bond may be the stack's own, and the search reaches it beside only some defects.", "HSE06": 0.92, "HISS": 1.33, "TASK": 0.12, "r²SCAN": 0.23}, {"member": "Ti in place of Hf, 0.6 Å into the amorphous HfO₂ from interface 2, amorphous InGa₃Zn₂O₈ over amorphous HfO₂ (at Hf169, which was bonded to six O)", "note": "In HSE06 these atoms have left their sites in the clean stack, by up to 2.4 Å: in charge +3, +2 and +1, Zn53 and O230. The energies and levels of such a charge include that rearrangement. In HSE06's charge +3, +2 and +1 the stack has rebonded well beyond the defect, and an atom over 5 Å away has moved by over 1 Å. Its energy and levels include that rearrangement. In HSE06's charge +3 and +2 the stack's own anions have bonded to each other (O98–O186), which takes two holes. A level that makes such a bond may be the stack's own, and the search reaches it beside only some defects. In HSE06's charge +3, +2 and +1 the atoms that have moved or rebonded reach nearly or right across the cell, so that form may need its own periodic images. ", "HSE06": 3.66, "HISS": 3.86, "TASK": 3.32}, {"member": "Y in place of Hf, 0.6 Å into the amorphous HfO₂ from interface 2, amorphous InGa₃Zn₂O₈ over amorphous HfO₂ (at Hf169, which was bonded to six O)", "note": "In HSE06 these two charges are never the lowest together. In HSE06's charge +1 the stack's own anions have bonded to each other (O186–O230), which takes two holes. A level that makes such a bond may be the stack's own, and the search reaches it beside only some defects.", "HSE06": 1.09, "HISS": 1.51, "TASK": 0.26, "r²SCAN": 0.37}], "agreement": {"margin": 0.05, "HISS against HSE06": {"on_each_member's_sign": {"agree": 6, "disagree": 0}, "on_each_pair's_order": {"agree": 13, "disagree": 0, "too_close_to_tell": 2}, "mean_difference": 0.457, "mean_absolute_difference_as_percent_of_the_mean_size": 29.7, "mean_absolute_difference_in_changes_between_members_as_percent_of_their_mean_size": 19.1}, "TASK against HSE06": {"on_each_member's_sign": {"agree": 5, "disagree": 1}, "on_each_pair's_order": {"agree": 11, "disagree": 2, "too_close_to_tell": 2}, "mean_difference": -0.842, "mean_absolute_difference_as_percent_of_the_mean_size": 54.8, "mean_absolute_difference_in_changes_between_members_as_percent_of_their_mean_size": 37.8}, "r²SCAN against HSE06": {"on_each_member's_sign": {"agree": 4, "disagree": 0, "too_close_to_tell": 1}, "on_each_pair's_order": {"agree": 7, "disagree": 1, "too_close_to_tell": 2}, "mean_difference": -0.852, "mean_absolute_difference_as_percent_of_the_mean_size": 76.6, "mean_absolute_difference_in_changes_between_members_as_percent_of_their_mean_size": 70.5}}}, {"quantity": "the formation energy of charge +1, in eV, with atoms exchanged with their elements and the Fermi level at the valence edge of amorphous InGa₃Zn₂O₈", "methods_and_checks": ["Plane-wave PAW DFT, with waves that fade out about a cutoff of 510 eV and end at 561, the one k-point (¼, ¼, ¼) and 0.01 eV of Gaussian smearing. The meta-GGA r²SCAN and the screened hybrid HSE06 each relaxed all the atoms, at a fixed lattice. Each cell is a periodic stack of 200 to 350 atoms or so, and a charge's images are corrected for in a model of layered dielectrics. Each charge has the lowest form that a search found near that site with the charge kept at the defect. Where a level lies outside the stack's gap, one of its charges is only metastable, and may lie several eV over a form that gives its carrier to the bands. A layer's band edges are calculated apart, in the same functional on a k-mesh, and lined up by the potential at its inner atoms. They are the bulk material's, and lack a thin layer's confinement, though a monolayer's are those of the lone sheet. A crystal's have r²SCAN's shift from spin–orbit coupling, which nothing else has, and a glass's lie in the tails of its bands. Against 10 measured levels of dangling bonds at Si and SiC under SiO₂, HSE06 was 0.58 eV off on average (28% of the gap). That failed our check, as it did no better between like cases than predicting no change. On Si its +1/0 levels were on average 0.31 eV too low (28%), and its 0/−1 levels 0.13 eV too high (12%). On SiC those of a C adatom over a second-layer C, which may not be the measured centre, were 2.01 eV too high (62%). Against 46 measured levels of main-group defects in bulk crystals, placed in the middle of such stacks' channels, HSE06 gave a value for 43, and was 0.13 eV off on average (7% of the gap). That missed our marks, but beat predicting no change between like cases. Against 24 measured levels of transition metals placed likewise, HSE06 was 0.18 eV off on average (13% of the gap). That passed our check. Against 9 measured levels in insulators, which are less surely assigned, HSE06 gave a value for 7, and was 0.54 eV off on average (8% of the insulator's calculated gap), mostly too low. That missed our marks, but beat predicting no change between like cases. Against 36 measured valence offsets at insulators, HSE06 was 0.73 eV off on average (36% of their size), mostly too low. That missed our marks, but beat predicting no change between like cases. HSE06's isotropic hyperfine couplings were a median of 22% from 9 measured ones. That missed our marks, but beat predicting no change between like cases."], "members": [{"member": "Al in place of Hf, 0.7 Å into the amorphous HfO₂ from interface 2, amorphous InGa₃Zn₂O₈ over amorphous HfO₂ (at Hf169, which was bonded to six O)", "note": "In HSE06's charge +1 the stack has rebonded well beyond the defect, and an atom over 5 Å away has moved by over 1 Å. Its energy and levels include that rearrangement. In HSE06's charge +1 the stack's own anions have bonded to each other (O98–O186), which takes two holes. A level that makes such a bond may be the stack's own, and the search reaches it beside only some defects.", "HSE06": 2.41, "HISS": 2.12, "r²SCAN": 3.47}, {"member": "C in place of Hf, 1.1 Å into the amorphous HfO₂ from interface 2, amorphous InGa₃Zn₂O₈ over amorphous HfO₂ (at Hf169, which was bonded to six O)", "note": "In HSE06 these atoms have left their sites in the clean stack, by up to 1.7 Å: in charge 0, O186. The energies and levels of such a charge include that rearrangement. In HSE06's charge +2, +1 and 0 the stack has rebonded well beyond the defect, and an atom over 5 Å away has moved by over 1 Å. Its energy and levels include that rearrangement. In HSE06's charge +2 the stack's own anions have bonded to each other (O186–O230), which takes two holes. A level that makes such a bond may be the stack's own, and the search reaches it beside only some defects. In HSE06's charge 0 the atoms that have moved or rebonded reach nearly or right across the cell, so that form may need its own periodic images. ", "HSE06": 6.8, "HISS": 6.93, "r²SCAN": 8.0}, {"member": "La in place of Hf, 0.7 Å into the amorphous HfO₂ from interface 2, amorphous InGa₃Zn₂O₈ over amorphous HfO₂ (at Hf169, which was bonded to six O)", "note": "In HSE06 these atoms have left their sites in the clean stack, by up to 1.9 Å: in charge +1, O230. The energies and levels of such a charge include that rearrangement. In HSE06's charge +1 the stack's own anions have bonded to each other (O186–O230), which takes two holes. A level that makes such a bond may be the stack's own, and the search reaches it beside only some defects.", "HSE06": 1.78, "HISS": 1.45, "r²SCAN": 2.67}, {"member": "Mg in place of Hf, 0.6 Å into the amorphous HfO₂ from interface 2, amorphous InGa₃Zn₂O₈ over amorphous HfO₂ (at Hf169, which was bonded to six O)", "note": "In HSE06 these atoms have left their sites in the clean stack, by up to 2.2 Å: in charge +1 and 0, O186. The energies and levels of such a charge include that rearrangement. In HSE06's charge +1 the stack has rebonded well beyond the defect, and an atom over 5 Å away has moved by over 1 Å. Its energy and levels include that rearrangement. In HSE06's charge +1 and 0 the stack's own anions have bonded to each other (O134–O186), which takes two holes. A level that makes such a bond may be the stack's own, and the search reaches it beside only some defects. In a cell of twice the area, charge +1 and 0 relaxed to other bonds, which is part of its change there.", "HSE06": 5.36, "HISS": 5.05, "r²SCAN": 6.38}, {"member": "Nb in place of Hf, 0.5 Å into the amorphous HfO₂ from interface 2, amorphous InGa₃Zn₂O₈ over amorphous HfO₂ (at Hf169, which was bonded to six O)", "HSE06": -0.63, "HISS": -1.13, "r²SCAN": 0.33}, {"member": "Sc in place of Hf, 0.6 Å into the amorphous HfO₂ from interface 2, amorphous InGa₃Zn₂O₈ over amorphous HfO₂ (at Hf169, which was bonded to six O)", "note": "In HSE06's charge +1 the stack's own anions have bonded to each other (O98–O133), which takes two holes. A level that makes such a bond may be the stack's own, and the search reaches it beside only some defects.", "HSE06": 1.25, "HISS": 0.79, "r²SCAN": 2.42}, {"member": "Ta in place of Hf, 0.6 Å into the amorphous HfO₂ from interface 2, amorphous InGa₃Zn₂O₈ over amorphous HfO₂ (at Hf169, which was bonded to six O)", "HSE06": -1.33, "HISS": -1.82, "r²SCAN": -0.38}, {"member": "Ti in place of Hf, 0.6 Å into the amorphous HfO₂ from interface 2, amorphous InGa₃Zn₂O₈ over amorphous HfO₂ (at Hf169, which was bonded to six O)", "note": "In HSE06 these atoms have left their sites in the clean stack, by up to 2.4 Å: in charge +3, +2 and +1, Zn53 and O230. The energies and levels of such a charge include that rearrangement. In HSE06's charge +3, +2 and +1 the stack has rebonded well beyond the defect, and an atom over 5 Å away has moved by over 1 Å. Its energy and levels include that rearrangement. In HSE06's charge +3 and +2 the stack's own anions have bonded to each other (O98–O186), which takes two holes. A level that makes such a bond may be the stack's own, and the search reaches it beside only some defects. In HSE06's charge +3, +2 and +1 the atoms that have moved or rebonded reach nearly or right across the cell, so that form may need its own periodic images. ", "HSE06": 1.14, "HISS": 0.32}, {"member": "W in place of Hf, 0.6 Å into the amorphous HfO₂ from interface 2, amorphous InGa₃Zn₂O₈ over amorphous HfO₂ (at Hf169, which was bonded to six O)", "HSE06": 2.22, "HISS": 1.85, "r²SCAN": 3.1}, {"member": "Y in place of Hf, 0.6 Å into the amorphous HfO₂ from interface 2, amorphous InGa₃Zn₂O₈ over amorphous HfO₂ (at Hf169, which was bonded to six O)", "note": "In HSE06's charge +1 the stack's own anions have bonded to each other (O186–O230), which takes two holes. A level that makes such a bond may be the stack's own, and the search reaches it beside only some defects.", "HSE06": 0.66, "HISS": 0.21, "r²SCAN": 1.67}], "agreement": {"margin": 0.05, "all methods": {"on_each_member's_sign": {"agree": 9, "disagree": 1}, "on_each_pair's_order": {"agree": 45, "disagree": 0}}, "HISS against HSE06": {"on_each_member's_sign": {"agree": 10, "disagree": 0}, "on_each_pair's_order": {"agree": 45, "disagree": 0}, "mean_difference": -0.389, "mean_absolute_difference_as_percent_of_the_mean_size": 17.6, "mean_absolute_difference_in_changes_between_members_as_percent_of_their_mean_size": 8.9}, "r²SCAN against HSE06": {"on_each_member's_sign": {"agree": 8, "disagree": 1}, "on_each_pair's_order": {"agree": 36, "disagree": 0}, "mean_difference": 1.02, "mean_absolute_difference_as_percent_of_the_mean_size": 40.7, "mean_absolute_difference_in_changes_between_members_as_percent_of_their_mean_size": 4.4}}}, {"quantity": "the formation energy of charge 0, in eV, with atoms exchanged with their elements", "methods_and_checks": ["Plane-wave PAW DFT, with waves that fade out about a cutoff of 510 eV and end at 561, the one k-point (¼, ¼, ¼) and 0.01 eV of Gaussian smearing. The meta-GGA r²SCAN and the screened hybrid HSE06 each relaxed all the atoms, at a fixed lattice. Each cell is a periodic stack of 200 to 350 atoms or so, and a charge's images are corrected for in a model of layered dielectrics. Each charge has the lowest form that a search found near that site with the charge kept at the defect. Where a level lies outside the stack's gap, one of its charges is only metastable, and may lie several eV over a form that gives its carrier to the bands. A layer's band edges are calculated apart, in the same functional on a k-mesh, and lined up by the potential at its inner atoms. They are the bulk material's, and lack a thin layer's confinement, though a monolayer's are those of the lone sheet. A crystal's have r²SCAN's shift from spin–orbit coupling, which nothing else has, and a glass's lie in the tails of its bands. Against 10 measured levels of dangling bonds at Si and SiC under SiO₂, HSE06 was 0.58 eV off on average (28% of the gap). That failed our check, as it did no better between like cases than predicting no change. On Si its +1/0 levels were on average 0.31 eV too low (28%), and its 0/−1 levels 0.13 eV too high (12%). On SiC those of a C adatom over a second-layer C, which may not be the measured centre, were 2.01 eV too high (62%). Against 46 measured levels of main-group defects in bulk crystals, placed in the middle of such stacks' channels, HSE06 gave a value for 43, and was 0.13 eV off on average (7% of the gap). That missed our marks, but beat predicting no change between like cases. Against 24 measured levels of transition metals placed likewise, HSE06 was 0.18 eV off on average (13% of the gap). That passed our check. Against 9 measured levels in insulators, which are less surely assigned, HSE06 gave a value for 7, and was 0.54 eV off on average (8% of the insulator's calculated gap), mostly too low. That missed our marks, but beat predicting no change between like cases. Against 36 measured valence offsets at insulators, HSE06 was 0.73 eV off on average (36% of their size), mostly too low. That missed our marks, but beat predicting no change between like cases. HSE06's isotropic hyperfine couplings were a median of 22% from 9 measured ones. That missed our marks, but beat predicting no change between like cases."], "members": [{"member": "Al in place of Hf, 0.7 Å into the amorphous HfO₂ from interface 2, amorphous InGa₃Zn₂O₈ over amorphous HfO₂ (at Hf169, which was bonded to six O)", "note": "In HSE06's charge +1 the stack has rebonded well beyond the defect, and an atom over 5 Å away has moved by over 1 Å. Its energy and levels include that rearrangement. In HSE06's charge +1 the stack's own anions have bonded to each other (O98–O186), which takes two holes. A level that makes such a bond may be the stack's own, and the search reaches it beside only some defects.", "HSE06": 4.16, "HISS": 4.39, "r²SCAN": 4.09}, {"member": "C in place of Hf, 1.1 Å into the amorphous HfO₂ from interface 2, amorphous InGa₃Zn₂O₈ over amorphous HfO₂ (at Hf169, which was bonded to six O)", "note": "In HSE06 these atoms have left their sites in the clean stack, by up to 1.7 Å: in charge 0, O186. The energies and levels of such a charge include that rearrangement. In HSE06's charge +2, +1 and 0 the stack has rebonded well beyond the defect, and an atom over 5 Å away has moved by over 1 Å. Its energy and levels include that rearrangement. In HSE06's charge +2 the stack's own anions have bonded to each other (O186–O230), which takes two holes. A level that makes such a bond may be the stack's own, and the search reaches it beside only some defects. In HSE06's charge 0 the atoms that have moved or rebonded reach nearly or right across the cell, so that form may need its own periodic images. ", "HSE06": 6.71, "HISS": 7.19, "r²SCAN": 7.09}, {"member": "Ge in place of Hf, 0.7 Å into the amorphous HfO₂ from interface 2, amorphous InGa₃Zn₂O₈ over amorphous HfO₂ (at Hf169, which was bonded to six O)", "note": "In HSE06's charge +2 the stack's own anions have bonded to each other (O94–O98), which takes two holes. A level that makes such a bond may be the stack's own, and the search reaches it beside only some defects. A cell of twice the area moves HSE06's energy of charge +2 by +0.19 eV, so the values aren't converged to better than that.", "HSE06": 5.7, "HISS": 6.18, "r²SCAN": 5.87}, {"member": "La in place of Hf, 0.7 Å into the amorphous HfO₂ from interface 2, amorphous InGa₃Zn₂O₈ over amorphous HfO₂ (at Hf169, which was bonded to six O)", "note": "In HSE06 these atoms have left their sites in the clean stack, by up to 1.9 Å: in charge +1, O230. The energies and levels of such a charge include that rearrangement. In HSE06's charge +1 the stack's own anions have bonded to each other (O186–O230), which takes two holes. A level that makes such a bond may be the stack's own, and the search reaches it beside only some defects.", "HSE06": 3.53, "HISS": 3.78, "r²SCAN": 3.31}, {"member": "Mg in place of Hf, 0.6 Å into the amorphous HfO₂ from interface 2, amorphous InGa₃Zn₂O₈ over amorphous HfO₂ (at Hf169, which was bonded to six O)", "note": "In HSE06 these atoms have left their sites in the clean stack, by up to 2.2 Å: in charge +1 and 0, O186. The energies and levels of such a charge include that rearrangement. In HSE06's charge +1 the stack has rebonded well beyond the defect, and an atom over 5 Å away has moved by over 1 Å. Its energy and levels include that rearrangement. In HSE06's charge +1 and 0 the stack's own anions have bonded to each other (O134–O186), which takes two holes. A level that makes such a bond may be the stack's own, and the search reaches it beside only some defects. In a cell of twice the area, charge +1 and 0 relaxed to other bonds, which is part of its change there.", "HSE06": 6.09, "HISS": 6.3, "r²SCAN": 6.29}, {"member": "Nb in place of Hf, 0.5 Å into the amorphous HfO₂ from interface 2, amorphous InGa₃Zn₂O₈ over amorphous HfO₂ (at Hf169, which was bonded to six O)", "HSE06": 2.98, "HISS": 2.84}, {"member": "Sc in place of Hf, 0.6 Å into the amorphous HfO₂ from interface 2, amorphous InGa₃Zn₂O₈ over amorphous HfO₂ (at Hf169, which was bonded to six O)", "note": "In HSE06's charge +1 the stack's own anions have bonded to each other (O98–O133), which takes two holes. A level that makes such a bond may be the stack's own, and the search reaches it beside only some defects.", "HSE06": 2.23, "HISS": 2.41, "r²SCAN": 2.12}, {"member": "Si in place of Hf, 0.8 Å into the amorphous HfO₂ from interface 2, amorphous InGa₃Zn₂O₈ over amorphous HfO₂ (at Hf169, which was bonded to six O)", "HSE06": 3.04, "HISS": 3.3, "r²SCAN": 3.25}, {"member": "Ti in place of Hf, 0.6 Å into the amorphous HfO₂ from interface 2, amorphous InGa₃Zn₂O₈ over amorphous HfO₂ (at Hf169, which was bonded to six O)", "note": "In HSE06 these atoms have left their sites in the clean stack, by up to 2.4 Å: in charge +3, +2 and +1, Zn53 and O230. The energies and levels of such a charge include that rearrangement. In HSE06's charge +3, +2 and +1 the stack has rebonded well beyond the defect, and an atom over 5 Å away has moved by over 1 Å. Its energy and levels include that rearrangement. In HSE06's charge +3 and +2 the stack's own anions have bonded to each other (O98–O186), which takes two holes. A level that makes such a bond may be the stack's own, and the search reaches it beside only some defects. In HSE06's charge +3, +2 and +1 the atoms that have moved or rebonded reach nearly or right across the cell, so that form may need its own periodic images. ", "HSE06": 1.02, "HISS": 1.11, "r²SCAN": 1.14}, {"member": "W in place of Hf, 0.6 Å into the amorphous HfO₂ from interface 2, amorphous InGa₃Zn₂O₈ over amorphous HfO₂ (at Hf169, which was bonded to six O)", "HSE06": 5.72, "HISS": 5.76}, {"member": "Y in place of Hf, 0.6 Å into the amorphous HfO₂ from interface 2, amorphous InGa₃Zn₂O₈ over amorphous HfO₂ (at Hf169, which was bonded to six O)", "note": "In HSE06's charge +1 the stack's own anions have bonded to each other (O186–O230), which takes two holes. A level that makes such a bond may be the stack's own, and the search reaches it beside only some defects.", "HSE06": 2.46, "HISS": 2.63, "r²SCAN": 2.28}], "agreement": {"margin": 0.05, "all methods": {"on_each_member's_sign": {"agree": 11, "disagree": 0}, "on_each_pair's_order": {"agree": 54, "disagree": 0, "too_close_to_tell": 1}}, "HISS against HSE06": {"on_each_member's_sign": {"agree": 11, "disagree": 0}, "on_each_pair's_order": {"agree": 54, "disagree": 0, "too_close_to_tell": 1}, "mean_difference": 0.205, "mean_absolute_difference_as_percent_of_the_mean_size": 5.8, "mean_absolute_difference_in_changes_between_members_as_percent_of_their_mean_size": 9.3}, "r²SCAN against HSE06": {"on_each_member's_sign": {"agree": 9, "disagree": 0}, "on_each_pair's_order": {"agree": 36, "disagree": 0}, "mean_difference": 0.0556, "mean_absolute_difference_as_percent_of_the_mean_size": 4.8, "mean_absolute_difference_in_changes_between_members_as_percent_of_their_mean_size": 10.6}}}, {"quantity": "the formation energy of charge −1, in eV, with atoms exchanged with their elements and the Fermi level at the valence edge of amorphous InGa₃Zn₂O₈", "methods_and_checks": ["Plane-wave PAW DFT, with waves that fade out about a cutoff of 510 eV and end at 561, the one k-point (¼, ¼, ¼) and 0.01 eV of Gaussian smearing. The meta-GGA r²SCAN and the screened hybrid HSE06 each relaxed all the atoms, at a fixed lattice. Each cell is a periodic stack of 200 to 350 atoms or so, and a charge's images are corrected for in a model of layered dielectrics. Each charge has the lowest form that a search found near that site with the charge kept at the defect. Where a level lies outside the stack's gap, one of its charges is only metastable, and may lie several eV over a form that gives its carrier to the bands. A layer's band edges are calculated apart, in the same functional on a k-mesh, and lined up by the potential at its inner atoms. They are the bulk material's, and lack a thin layer's confinement, though a monolayer's are those of the lone sheet. A crystal's have r²SCAN's shift from spin–orbit coupling, which nothing else has, and a glass's lie in the tails of its bands. Against 10 measured levels of dangling bonds at Si and SiC under SiO₂, HSE06 was 0.58 eV off on average (28% of the gap). That failed our check, as it did no better between like cases than predicting no change. On Si its +1/0 levels were on average 0.31 eV too low (28%), and its 0/−1 levels 0.13 eV too high (12%). On SiC those of a C adatom over a second-layer C, which may not be the measured centre, were 2.01 eV too high (62%). Against 46 measured levels of main-group defects in bulk crystals, placed in the middle of such stacks' channels, HSE06 gave a value for 43, and was 0.13 eV off on average (7% of the gap). That missed our marks, but beat predicting no change between like cases. Against 24 measured levels of transition metals placed likewise, HSE06 was 0.18 eV off on average (13% of the gap). That passed our check. Against 9 measured levels in insulators, which are less surely assigned, HSE06 gave a value for 7, and was 0.54 eV off on average (8% of the insulator's calculated gap), mostly too low. That missed our marks, but beat predicting no change between like cases. Against 36 measured valence offsets at insulators, HSE06 was 0.73 eV off on average (36% of their size), mostly too low. That missed our marks, but beat predicting no change between like cases. HSE06's isotropic hyperfine couplings were a median of 22% from 9 measured ones. That missed our marks, but beat predicting no change between like cases."], "members": [{"member": "Al in place of Hf, 0.7 Å into the amorphous HfO₂ from interface 2, amorphous InGa₃Zn₂O₈ over amorphous HfO₂ (at Hf169, which was bonded to six O)", "note": "In HSE06's charge +1 the stack has rebonded well beyond the defect, and an atom over 5 Å away has moved by over 1 Å. Its energy and levels include that rearrangement. In HSE06's charge +1 the stack's own anions have bonded to each other (O98–O186), which takes two holes. A level that makes such a bond may be the stack's own, and the search reaches it beside only some defects.", "HSE06": 4.95, "HISS": 5.71, "r²SCAN": 4.08}, {"member": "La in place of Hf, 0.7 Å into the amorphous HfO₂ from interface 2, amorphous InGa₃Zn₂O₈ over amorphous HfO₂ (at Hf169, which was bonded to six O)", "note": "In HSE06 these atoms have left their sites in the clean stack, by up to 1.9 Å: in charge +1, O230. The energies and levels of such a charge include that rearrangement. In HSE06's charge +1 the stack's own anions have bonded to each other (O186–O230), which takes two holes. A level that makes such a bond may be the stack's own, and the search reaches it beside only some defects.", "HSE06": 4.65, "HISS": 5.32, "r²SCAN": 3.7}, {"member": "Mg in place of Hf, 0.6 Å into the amorphous HfO₂ from interface 2, amorphous InGa₃Zn₂O₈ over amorphous HfO₂ (at Hf169, which was bonded to six O)", "note": "In HSE06 these atoms have left their sites in the clean stack, by up to 2.2 Å: in charge +1 and 0, O186. The energies and levels of such a charge include that rearrangement. In HSE06's charge +1 the stack has rebonded well beyond the defect, and an atom over 5 Å away has moved by over 1 Å. Its energy and levels include that rearrangement. In HSE06's charge +1 and 0 the stack's own anions have bonded to each other (O134–O186), which takes two holes. A level that makes such a bond may be the stack's own, and the search reaches it beside only some defects. In a cell of twice the area, charge +1 and 0 relaxed to other bonds, which is part of its change there.", "HSE06": 7.73, "HISS": 8.7, "r²SCAN": 6.61}, {"member": "Sc in place of Hf, 0.6 Å into the amorphous HfO₂ from interface 2, amorphous InGa₃Zn₂O₈ over amorphous HfO₂ (at Hf169, which was bonded to six O)", "note": "In HSE06's charge +1 the stack's own anions have bonded to each other (O98–O133), which takes two holes. A level that makes such a bond may be the stack's own, and the search reaches it beside only some defects.", "HSE06": 3.14, "HISS": 3.73, "r²SCAN": 2.35}, {"member": "Ti in place of Hf, 0.6 Å into the amorphous HfO₂ from interface 2, amorphous InGa₃Zn₂O₈ over amorphous HfO₂ (at Hf169, which was bonded to six O)", "note": "In HSE06 these atoms have left their sites in the clean stack, by up to 2.4 Å: in charge +3, +2 and +1, Zn53 and O230. The energies and levels of such a charge include that rearrangement. In HSE06's charge +3, +2 and +1 the stack has rebonded well beyond the defect, and an atom over 5 Å away has moved by over 1 Å. Its energy and levels include that rearrangement. In HSE06's charge +3 and +2 the stack's own anions have bonded to each other (O98–O186), which takes two holes. A level that makes such a bond may be the stack's own, and the search reaches it beside only some defects. In HSE06's charge +3, +2 and +1 the atoms that have moved or rebonded reach nearly or right across the cell, so that form may need its own periodic images. ", "HSE06": 4.68, "HISS": 4.97}, {"member": "Y in place of Hf, 0.6 Å into the amorphous HfO₂ from interface 2, amorphous InGa₃Zn₂O₈ over amorphous HfO₂ (at Hf169, which was bonded to six O)", "note": "In HSE06's charge +1 the stack's own anions have bonded to each other (O186–O230), which takes two holes. A level that makes such a bond may be the stack's own, and the search reaches it beside only some defects.", "HSE06": 3.55, "HISS": 4.14, "r²SCAN": 2.65}], "agreement": {"margin": 0.05, "all methods": {"on_each_member's_sign": {"agree": 6, "disagree": 0}, "on_each_pair's_order": {"agree": 14, "disagree": 0, "too_close_to_tell": 1}}, "HISS against HSE06": {"on_each_member's_sign": {"agree": 6, "disagree": 0}, "on_each_pair's_order": {"agree": 14, "disagree": 0, "too_close_to_tell": 1}, "mean_difference": 0.645, "mean_absolute_difference_as_percent_of_the_mean_size": 13.5, "mean_absolute_difference_in_changes_between_members_as_percent_of_their_mean_size": 14.7}, "r²SCAN against HSE06": {"on_each_member's_sign": {"agree": 5, "disagree": 0}, "on_each_pair's_order": {"agree": 10, "disagree": 0}, "mean_difference": -0.926, "mean_absolute_difference_as_percent_of_the_mean_size": 19.3, "mean_absolute_difference_in_changes_between_members_as_percent_of_their_mean_size": 7.0}}}, {"quantity": "the level +2/+1, in eV over the valence edge of amorphous InGa₃Zn₂O₈", "methods_and_checks": ["Plane-wave PAW DFT, with waves that fade out about a cutoff of 510 eV and end at 561, the one k-point (¼, ¼, ¼) and 0.01 eV of Gaussian smearing. The meta-GGA r²SCAN and the screened hybrid HSE06 each relaxed all the atoms, at a fixed lattice. Each cell is a periodic stack of 200 to 350 atoms or so, and a charge's images are corrected for in a model of layered dielectrics. Each charge has the lowest form that a search found near that site with the charge kept at the defect. Where a level lies outside the stack's gap, one of its charges is only metastable, and may lie several eV over a form that gives its carrier to the bands. A layer's band edges are calculated apart, in the same functional on a k-mesh, and lined up by the potential at its inner atoms. They are the bulk material's, and lack a thin layer's confinement, though a monolayer's are those of the lone sheet. A crystal's have r²SCAN's shift from spin–orbit coupling, which nothing else has, and a glass's lie in the tails of its bands. Against 10 measured levels of dangling bonds at Si and SiC under SiO₂, HSE06 was 0.58 eV off on average (28% of the gap). That failed our check, as it did no better between like cases than predicting no change. On Si its +1/0 levels were on average 0.31 eV too low (28%), and its 0/−1 levels 0.13 eV too high (12%). On SiC those of a C adatom over a second-layer C, which may not be the measured centre, were 2.01 eV too high (62%). Against 46 measured levels of main-group defects in bulk crystals, placed in the middle of such stacks' channels, HSE06 gave a value for 43, and was 0.13 eV off on average (7% of the gap). That missed our marks, but beat predicting no change between like cases. Against 24 measured levels of transition metals placed likewise, HSE06 was 0.18 eV off on average (13% of the gap). That passed our check. Against 9 measured levels in insulators, which are less surely assigned, HSE06 gave a value for 7, and was 0.54 eV off on average (8% of the insulator's calculated gap), mostly too low. That missed our marks, but beat predicting no change between like cases. Against 36 measured valence offsets at insulators, HSE06 was 0.73 eV off on average (36% of their size), mostly too low. That missed our marks, but beat predicting no change between like cases. HSE06's isotropic hyperfine couplings were a median of 22% from 9 measured ones. That missed our marks, but beat predicting no change between like cases."], "members": [{"member": "C in place of Hf, 1.1 Å into the amorphous HfO₂ from interface 2, amorphous InGa₃Zn₂O₈ over amorphous HfO₂ (at Hf169, which was bonded to six O)", "note": "In HSE06 these two charges are never the lowest together. In HSE06 these atoms have left their sites in the clean stack, by up to 1.7 Å: in charge 0, O186. The energies and levels of such a charge include that rearrangement. In HSE06's charge +2, +1 and 0 the stack has rebonded well beyond the defect, and an atom over 5 Å away has moved by over 1 Å. Its energy and levels include that rearrangement. In HSE06's charge +2 the stack's own anions have bonded to each other (O186–O230), which takes two holes. A level that makes such a bond may be the stack's own, and the search reaches it beside only some defects. In HSE06's charge 0 the atoms that have moved or rebonded reach nearly or right across the cell, so that form may need its own periodic images. ", "HSE06": 1.81, "HISS": 2.43, "TASK": 0.56, "r²SCAN": 0.67}, {"member": "Ti in place of Hf, 0.6 Å into the amorphous HfO₂ from interface 2, amorphous InGa₃Zn₂O₈ over amorphous HfO₂ (at Hf169, which was bonded to six O)", "note": "In HSE06 these two charges are never the lowest together. In HSE06 these atoms have left their sites in the clean stack, by up to 2.4 Å: in charge +3, +2 and +1, Zn53 and O230. The energies and levels of such a charge include that rearrangement. In HSE06's charge +3, +2 and +1 the stack has rebonded well beyond the defect, and an atom over 5 Å away has moved by over 1 Å. Its energy and levels include that rearrangement. In HSE06's charge +3 and +2 the stack's own anions have bonded to each other (O98–O186), which takes two holes. A level that makes such a bond may be the stack's own, and the search reaches it beside only some defects. In HSE06's charge +3, +2 and +1 the atoms that have moved or rebonded reach nearly or right across the cell, so that form may need its own periodic images. ", "HSE06": 3.29, "HISS": 3.45, "TASK": 2.92}, {"member": "W in place of Hf, 0.6 Å into the amorphous HfO₂ from interface 2, amorphous InGa₃Zn₂O₈ over amorphous HfO₂ (at Hf169, which was bonded to six O)", "HSE06": 2.76, "HISS": 3.09, "TASK": 2.27, "r²SCAN": 2.03}], "agreement": {"margin": 0.05, "HISS against HSE06": {"on_each_member's_sign": {"agree": 3, "disagree": 0}, "on_each_pair's_order": {"agree": 3, "disagree": 0}, "mean_difference": 0.37, "mean_absolute_difference_as_percent_of_the_mean_size": 14.1, "mean_absolute_difference_in_changes_between_members_as_percent_of_their_mean_size": 31.1}, "TASK against HSE06": {"on_each_member's_sign": {"agree": 3, "disagree": 0}, "on_each_pair's_order": {"agree": 3, "disagree": 0}, "mean_difference": -0.703, "mean_absolute_difference_as_percent_of_the_mean_size": 26.8, "mean_absolute_difference_in_changes_between_members_as_percent_of_their_mean_size": 59.5}, "r²SCAN against HSE06": {"on_each_member's_sign": {"agree": 2, "disagree": 0}, "on_each_pair's_order": {"agree": 1, "disagree": 0}, "mean_difference": -0.935, "mean_absolute_difference_as_percent_of_the_mean_size": 40.9, "mean_absolute_difference_in_changes_between_members_as_percent_of_their_mean_size": 43.2}}}, {"quantity": "the level +2/0, in eV over the valence edge of amorphous InGa₃Zn₂O₈", "methods_and_checks": ["Plane-wave PAW DFT, with waves that fade out about a cutoff of 510 eV and end at 561, the one k-point (¼, ¼, ¼) and 0.01 eV of Gaussian smearing. The meta-GGA r²SCAN and the screened hybrid HSE06 each relaxed all the atoms, at a fixed lattice. Each cell is a periodic stack of 200 to 350 atoms or so, and a charge's images are corrected for in a model of layered dielectrics. Each charge has the lowest form that a search found near that site with the charge kept at the defect. Where a level lies outside the stack's gap, one of its charges is only metastable, and may lie several eV over a form that gives its carrier to the bands. A layer's band edges are calculated apart, in the same functional on a k-mesh, and lined up by the potential at its inner atoms. They are the bulk material's, and lack a thin layer's confinement, though a monolayer's are those of the lone sheet. A crystal's have r²SCAN's shift from spin–orbit coupling, which nothing else has, and a glass's lie in the tails of its bands. Against 10 measured levels of dangling bonds at Si and SiC under SiO₂, HSE06 was 0.58 eV off on average (28% of the gap). That failed our check, as it did no better between like cases than predicting no change. On Si its +1/0 levels were on average 0.31 eV too low (28%), and its 0/−1 levels 0.13 eV too high (12%). On SiC those of a C adatom over a second-layer C, which may not be the measured centre, were 2.01 eV too high (62%). Against 46 measured levels of main-group defects in bulk crystals, placed in the middle of such stacks' channels, HSE06 gave a value for 43, and was 0.13 eV off on average (7% of the gap). That missed our marks, but beat predicting no change between like cases. Against 24 measured levels of transition metals placed likewise, HSE06 was 0.18 eV off on average (13% of the gap). That passed our check. Against 9 measured levels in insulators, which are less surely assigned, HSE06 gave a value for 7, and was 0.54 eV off on average (8% of the insulator's calculated gap), mostly too low. That missed our marks, but beat predicting no change between like cases. Against 36 measured valence offsets at insulators, HSE06 was 0.73 eV off on average (36% of their size), mostly too low. That missed our marks, but beat predicting no change between like cases. HSE06's isotropic hyperfine couplings were a median of 22% from 9 measured ones. That missed our marks, but beat predicting no change between like cases."], "members": [{"member": "C in place of Hf, 1.1 Å into the amorphous HfO₂ from interface 2, amorphous InGa₃Zn₂O₈ over amorphous HfO₂ (at Hf169, which was bonded to six O)", "note": "In HSE06 these atoms have left their sites in the clean stack, by up to 1.7 Å: in charge 0, O186. The energies and levels of such a charge include that rearrangement. In HSE06's charge +2, +1 and 0 the stack has rebonded well beyond the defect, and an atom over 5 Å away has moved by over 1 Å. Its energy and levels include that rearrangement. In HSE06's charge +2 the stack's own anions have bonded to each other (O186–O230), which takes two holes. A level that makes such a bond may be the stack's own, and the search reaches it beside only some defects. In HSE06's charge 0 the atoms that have moved or rebonded reach nearly or right across the cell, so that form may need its own periodic images. ", "HSE06": 0.86, "HISS": 1.34, "TASK": -0.22, "r²SCAN": -0.12}, {"member": "Ge in place of Hf, 0.7 Å into the amorphous HfO₂ from interface 2, amorphous InGa₃Zn₂O₈ over amorphous HfO₂ (at Hf169, which was bonded to six O)", "note": "In HSE06's charge +2 the stack's own anions have bonded to each other (O94–O98), which takes two holes. A level that makes such a bond may be the stack's own, and the search reaches it beside only some defects. A cell of twice the area moves HSE06's energy of charge +2 by +0.19 eV, so the values aren't converged to better than that.", "HSE06": 0.57, "HISS": 1.04, "TASK": -0.42, "r²SCAN": -0.36}, {"member": "Ti in place of Hf, 0.6 Å into the amorphous HfO₂ from interface 2, amorphous InGa₃Zn₂O₈ over amorphous HfO₂ (at Hf169, which was bonded to six O)", "note": "In HSE06 these atoms have left their sites in the clean stack, by up to 2.4 Å: in charge +3, +2 and +1, Zn53 and O230. The energies and levels of such a charge include that rearrangement. In HSE06's charge +3, +2 and +1 the stack has rebonded well beyond the defect, and an atom over 5 Å away has moved by over 1 Å. Its energy and levels include that rearrangement. In HSE06's charge +3 and +2 the stack's own anions have bonded to each other (O98–O186), which takes two holes. A level that makes such a bond may be the stack's own, and the search reaches it beside only some defects. In HSE06's charge +3, +2 and +1 the atoms that have moved or rebonded reach nearly or right across the cell, so that form may need its own periodic images. ", "HSE06": 1.58, "HISS": 2.12, "TASK": 0.55, "r²SCAN": 0.56}], "agreement": {"margin": 0.05, "HISS against HSE06": {"on_each_member's_sign": {"agree": 3, "disagree": 0}, "on_each_pair's_order": {"agree": 3, "disagree": 0}, "mean_difference": 0.497, "mean_absolute_difference_as_percent_of_the_mean_size": 49.5, "mean_absolute_difference_in_changes_between_members_as_percent_of_their_mean_size": 6.9}, "TASK against HSE06": {"on_each_member's_sign": {"agree": 1, "disagree": 2}, "on_each_pair's_order": {"agree": 3, "disagree": 0}, "mean_difference": -1.03, "mean_absolute_difference_as_percent_of_the_mean_size": 103.0, "mean_absolute_difference_in_changes_between_members_as_percent_of_their_mean_size": 8.9}, "r²SCAN against HSE06": {"on_each_member's_sign": {"agree": 1, "disagree": 2}, "on_each_pair's_order": {"agree": 3, "disagree": 0}, "mean_difference": -0.977, "mean_absolute_difference_as_percent_of_the_mean_size": 97.3, "mean_absolute_difference_in_changes_between_members_as_percent_of_their_mean_size": 8.9}}}, {"quantity": "the formation energy of charge +2, in eV, with atoms exchanged with their elements and the Fermi level at the valence edge of amorphous InGa₃Zn₂O₈", "methods_and_checks": ["Plane-wave PAW DFT, with waves that fade out about a cutoff of 510 eV and end at 561, the one k-point (¼, ¼, ¼) and 0.01 eV of Gaussian smearing. The meta-GGA r²SCAN and the screened hybrid HSE06 each relaxed all the atoms, at a fixed lattice. Each cell is a periodic stack of 200 to 350 atoms or so, and a charge's images are corrected for in a model of layered dielectrics. Each charge has the lowest form that a search found near that site with the charge kept at the defect. Where a level lies outside the stack's gap, one of its charges is only metastable, and may lie several eV over a form that gives its carrier to the bands. A layer's band edges are calculated apart, in the same functional on a k-mesh, and lined up by the potential at its inner atoms. They are the bulk material's, and lack a thin layer's confinement, though a monolayer's are those of the lone sheet. A crystal's have r²SCAN's shift from spin–orbit coupling, which nothing else has, and a glass's lie in the tails of its bands. Against 10 measured levels of dangling bonds at Si and SiC under SiO₂, HSE06 was 0.58 eV off on average (28% of the gap). That failed our check, as it did no better between like cases than predicting no change. On Si its +1/0 levels were on average 0.31 eV too low (28%), and its 0/−1 levels 0.13 eV too high (12%). On SiC those of a C adatom over a second-layer C, which may not be the measured centre, were 2.01 eV too high (62%). Against 46 measured levels of main-group defects in bulk crystals, placed in the middle of such stacks' channels, HSE06 gave a value for 43, and was 0.13 eV off on average (7% of the gap). That missed our marks, but beat predicting no change between like cases. Against 24 measured levels of transition metals placed likewise, HSE06 was 0.18 eV off on average (13% of the gap). That passed our check. Against 9 measured levels in insulators, which are less surely assigned, HSE06 gave a value for 7, and was 0.54 eV off on average (8% of the insulator's calculated gap), mostly too low. That missed our marks, but beat predicting no change between like cases. Against 36 measured valence offsets at insulators, HSE06 was 0.73 eV off on average (36% of their size), mostly too low. That missed our marks, but beat predicting no change between like cases. HSE06's isotropic hyperfine couplings were a median of 22% from 9 measured ones. That missed our marks, but beat predicting no change between like cases."], "members": [{"member": "C in place of Hf, 1.1 Å into the amorphous HfO₂ from interface 2, amorphous InGa₃Zn₂O₈ over amorphous HfO₂ (at Hf169, which was bonded to six O)", "note": "In HSE06 these atoms have left their sites in the clean stack, by up to 1.7 Å: in charge 0, O186. The energies and levels of such a charge include that rearrangement. In HSE06's charge +2, +1 and 0 the stack has rebonded well beyond the defect, and an atom over 5 Å away has moved by over 1 Å. Its energy and levels include that rearrangement. In HSE06's charge +2 the stack's own anions have bonded to each other (O186–O230), which takes two holes. A level that makes such a bond may be the stack's own, and the search reaches it beside only some defects. In HSE06's charge 0 the atoms that have moved or rebonded reach nearly or right across the cell, so that form may need its own periodic images. ", "HSE06": 4.99, "HISS": 4.51, "r²SCAN": 7.33}, {"member": "Ge in place of Hf, 0.7 Å into the amorphous HfO₂ from interface 2, amorphous InGa₃Zn₂O₈ over amorphous HfO₂ (at Hf169, which was bonded to six O)", "note": "In HSE06's charge +2 the stack's own anions have bonded to each other (O94–O98), which takes two holes. A level that makes such a bond may be the stack's own, and the search reaches it beside only some defects. A cell of twice the area moves HSE06's energy of charge +2 by +0.19 eV, so the values aren't converged to better than that.", "HSE06": 4.55, "HISS": 4.09, "r²SCAN": 6.59}, {"member": "Ti in place of Hf, 0.6 Å into the amorphous HfO₂ from interface 2, amorphous InGa₃Zn₂O₈ over amorphous HfO₂ (at Hf169, which was bonded to six O)", "note": "In HSE06 these atoms have left their sites in the clean stack, by up to 2.4 Å: in charge +3, +2 and +1, Zn53 and O230. The energies and levels of such a charge include that rearrangement. In HSE06's charge +3, +2 and +1 the stack has rebonded well beyond the defect, and an atom over 5 Å away has moved by over 1 Å. Its energy and levels include that rearrangement. In HSE06's charge +3 and +2 the stack's own anions have bonded to each other (O98–O186), which takes two holes. A level that makes such a bond may be the stack's own, and the search reaches it beside only some defects. In HSE06's charge +3, +2 and +1 the atoms that have moved or rebonded reach nearly or right across the cell, so that form may need its own periodic images. ", "HSE06": -2.15, "HISS": -3.13, "r²SCAN": 0.03}, {"member": "W in place of Hf, 0.6 Å into the amorphous HfO₂ from interface 2, amorphous InGa₃Zn₂O₈ over amorphous HfO₂ (at Hf169, which was bonded to six O)"}]}]}